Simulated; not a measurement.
{"formula": "As2Se3", "space_group": "P-1", "property": "Bader charges", "method": {"name": "r²SCAN+rVV10, with Bader's analysis of the density", "program": "our DFT code", "known_error": "In our tests on over 100 crystals, our DFT code's and VASP's mean charges of an element differed by 0.01 e in the median, and by about 0.3 e at most, in perchlorates, where our DFT code's match a calculation with all the electrons."}, "notes": ["A Bader charge is not an oxidation state: in a salt it's usually smaller, and in an alloy it also counts how the atoms share the space.", "Our own script averages the atoms' charges, and gives any maximum of the density on a bond between two like atoms of a non-metal or metalloid to those atoms.", "The remaining notes are on the crystal's structure and ground state.", "The gap in r²SCAN+rVV10 is typically 20 to 30% too narrow, by our tests."], "structure": {"cell": {"a": 6.063, "b": 9.103, "c": 10.547, "alpha": 102.12, "beta": 102.63, "gamma": 89.73}, "sites": [["As", "2i", 0.0573, 0.1292, 0.1643], ["As", "2i", 0.1786, 0.8173, 0.3373], ["As", "2i", 0.3925, 0.6878, 0.6667], ["As", "2i", 0.3942, 0.3701, 0.8275], ["Se", "2i", 0.0545, 0.2848, 0.8804], ["Se", "2i", 0.0854, 0.0779, 0.3829], ["Se", "2i", 0.2316, 0.3792, 0.2438], ["Se", "2i", 0.2604, 0.4275, 0.6104], ["Se", "2i", 0.3219, 0.7824, 0.8853], ["Se", "2i", 0.4955, 0.881, 0.2551]], "relaxed_in": "r²SCAN+rVV10", "starting_structure": "a guess, made by putting other elements into another crystal's structure, and relaxing or resizing it with learned potentials"}, "values": {"mean_charges_e": {"As": 0.54, "Se": -0.36}, "mean_basin_volumes_Å3": {"As": 23.1, "Se": 30.8}}, "ground_state": {"method": "r²SCAN+rVV10", "program": "our DFT code", "energy_above_hull_meV_per_atom": 21, "magnetic_order": "none"}, "notes_on_the_results": {"notes": ["The remaining notes are on the crystal's structure and ground state.", "The crystal lies 21 meV per atom above another structure of this formula, a measured one (COD 9011471) in space group P2_1/c."]}, "run_times": {"this_property": ["Our DFT code, r²SCAN+rVV10 single point with Bader charges (20 atoms, 72 k-points): 34 s on 16 vCPUs (AMD EPYC)."]}}